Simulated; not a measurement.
{"formula": "NdTa3O9", "space_group": "P2_1/m", "property": "infrared spectrum", "method": {"name": "r²SCAN, from the harmonic vibrations at Γ and the Born charges", "program": "our DFT code", "known_error": "In our tests of r²SCAN on 200 measured infrared and Raman lines of 41 crystals, half of the frequencies were within 1.6% and nine in ten within 7%, soft ones worst, but no intensity was compared with a measurement; none of those tests used our PAW files with 4f in the core."}, "notes": ["By symmetry, the optical modes are 20Ag + 16Bg, seen in Raman spectra alone; and 18Au + 21Bu, seen in infrared spectra alone.", "Only a few kinds of bond are examined in naming a mode's motion, so it may also stretch others.", "The lines are at their harmonic, transverse frequencies, and a negative one is imaginary. Stability away from Γ wasn't calculated. Intensities are areas, averaged over directions and for a mole of the formula as it's written. A relative one has the largest as 100, and is null where symmetry forbids the line. Brackets give the direction of the field that is absorbed. Only the main shares of the kinetic energy are given.", "The values leave out spin–orbit coupling.", "The remaining notes are on the crystal's structure and ground state.", "Nd is calculated as trivalent, with its 4f electrons held in the core, so their moment and levels are left out. Its PAW file is pslibrary's, regenerated with an added f projector that was set by agreement with VASP.", "The gap in r²SCAN is usually too narrow, but the 4f levels that are left out, above all Pr's and Tb's, can really lie inside a wide gap, and make the real one narrower still.", "The ground state's values with spin–orbit coupling are our DFT code's without it, plus the changes that VASP finds in r²SCAN, since our DFT code can't add it with our PAW files that hold 4f electrons in the core."], "caution": "Some of these results are doubtful; see the notes after them.", "structure": {"cell": {"a": 5.404, "b": 7.546, "c": 8.217, "beta": 92.43}, "sites": [["Nd", "2e", 0.0333, 0.25, 0.4341], ["Ta", "2a", 0, 0, 0], ["Ta", "4f", 0.4739, 0.0073, 0.6992], ["O", "2e", 0.0866, 0.25, 0.9842], ["O", "2e", 0.3523, 0.25, 0.6608], ["O", "2e", 0.441, 0.25, 0.3116], ["O", "4f", 0.1544, 0.5558, 0.7869], ["O", "4f", 0.2662, 0.5377, 0.467], ["O", "4f", 0.3179, 0.5495, 0.1217]], "relaxed_in": "r²SCAN", "starting_structure": "a measured one from the Crystallography Open Database"}, "values": {"infrared_active_lines": 39, "strongest_line_cm-1": null, "as_calculated_for_the_unstable_structure": {"strongest_line_cm-1": 627, "its_intensity_km_per_mol": 1773, "total_intensity_km_per_mol": 22101, "highest_polar_longitudinal_frequency_cm-1": 941, "lines": [{"frequency_cm-1": -55, "symmetry": "Au (∥ b)", "relative_intensity": 44, "raman_active": false, "kinetic_energy": "Ta 90%"}, {"frequency_cm-1": 65, "symmetry": "Au (∥ b)", "relative_intensity": 0, "raman_active": false, "kinetic_energy": "Ta 90%"}, {"frequency_cm-1": 74, "symmetry": "Bg", "relative_intensity": null, "raman_active": true, "kinetic_energy": "Ta 98%"}, {"frequency_cm-1": 88, "symmetry": "Au (∥ b)", "relative_intensity": 0, "raman_active": false, "kinetic_energy": "Ta 90%"}, {"frequency_cm-1": 92, "symmetry": "Ag", "relative_intensity": null, "raman_active": true, "kinetic_energy": "Nd 83%"}, {"frequency_cm-1": 115, "symmetry": "Bu (⊥ b)", "relative_intensity": 0, "raman_active": false, "kinetic_energy": "Nd 70%, Ta 27%"}, {"frequency_cm-1": 117, "symmetry": "Au (∥ b)", "relative_intensity": 66, "raman_active": false, "kinetic_energy": "Ta 54%, Nd 28%, O 19%"}, {"frequency_cm-1": 126, "symmetry": "Ag", "relative_intensity": null, "raman_active": true, "kinetic_energy": "Ta 46%, Nd 43%"}, {"frequency_cm-1": 133, "symmetry": "Bu (⊥ b)", "relative_intensity": 11, "raman_active": false, "kinetic_energy": "Ta 45%, Nd 29%, O 26%"}, {"frequency_cm-1": 138, "symmetry": "Bg", "relative_intensity": null, "raman_active": true, "kinetic_energy": "Ta 66%, Nd 22%"}, {"frequency_cm-1": 141, "symmetry": "Au (∥ b)", "relative_intensity": 80, "raman_active": false, "kinetic_energy": "Nd 40%, O 36%, Ta 24%"}, {"frequency_cm-1": 149, "symmetry": "Ag", "relative_intensity": null, "raman_active": true, "kinetic_energy": "Nd 52%, Ta 30%, O 18%"}, {"frequency_cm-1": 153, "symmetry": "Bu (⊥ b)", "relative_intensity": 5, "raman_active": false, "kinetic_energy": "Ta 59%, O 26%"}, {"frequency_cm-1": 163, "symmetry": "Bg", "relative_intensity": null, "raman_active": true, "kinetic_energy": "Ta 67%, Nd 27%"}, {"frequency_cm-1": 164, "symmetry": "Bu (⊥ b)", "relative_intensity": 62, "raman_active": false, "kinetic_energy": "Ta 50%, O 48%"}, {"frequency_cm-1": 172, "symmetry": "Au (∥ b)", "relative_intensity": 4, "raman_active": false, "kinetic_energy": "Ta 57%, O 38%"}, {"frequency_cm-1": 175, "symmetry": "Ag", "relative_intensity": null, "raman_active": true, "kinetic_energy": "Ta 62%, O 31%"}, {"frequency_cm-1": 181, "symmetry": "Bu (⊥ b)", "relative_intensity": 68, "raman_active": false, "kinetic_energy": "O 42%, Nd 32%, Ta 27%"}, {"frequency_cm-1": 197, "symmetry": "Ag", "relative_intensity": null, "raman_active": true, "kinetic_energy": "O 69%, Ta 26%"}, {"frequency_cm-1": 199, "symmetry": "Bu (⊥ b)", "relative_intensity": 35, "raman_active": false, "kinetic_energy": "O 67%, Ta 26%"}, {"frequency_cm-1": 199, "symmetry": "Au (∥ b)", "relative_intensity": 13, "raman_active": false, "kinetic_energy": "Ta 57%, O 42%"}, {"frequency_cm-1": 204, "symmetry": "Bg", "relative_intensity": null, "raman_active": true, "kinetic_energy": "Nd 48%, Ta 33%, O 19%"}, {"frequency_cm-1": 215, "symmetry": "Ag", "relative_intensity": null, "raman_active": true, "kinetic_energy": "O 64%, Ta 30%"}, {"frequency_cm-1": 220, "symmetry": "Bu (⊥ b)", "relative_intensity": 13, "raman_active": false, "kinetic_energy": "Ta 72%, O 26%"}, {"frequency_cm-1": 239, "symmetry": "Bu (⊥ b)", "relative_intensity": 27, "raman_active": false, "kinetic_energy": "O 91%"}, {"frequency_cm-1": 241, "symmetry": "Au (∥ b)", "relative_intensity": 39, "raman_active": false, "kinetic_energy": "O 86%"}, {"frequency_cm-1": 249, "symmetry": "Ag", "relative_intensity": null, "raman_active": true, "kinetic_energy": "O 63%, Ta 34%"}, {"frequency_cm-1": 256, "symmetry": "Bg", "relative_intensity": null, "raman_active": true, "kinetic_energy": "O 83%, Ta 16%"}, {"frequency_cm-1": 265, "symmetry": "Bu (⊥ b)", "relative_intensity": 31, "raman_active": false, "kinetic_energy": "O 93%"}, {"frequency_cm-1": 281, "symmetry": "Ag", "relative_intensity": null, "raman_active": true, "kinetic_energy": "O 91%"}, {"frequency_cm-1": 287, "symmetry": "Bg", "relative_intensity": null, "raman_active": true, "kinetic_energy": "O 96%"}, {"frequency_cm-1": 308, "symmetry": "Ag", "relative_intensity": null, "raman_active": true, "kinetic_energy": "O 98%"}, {"frequency_cm-1": 312, "symmetry": "Bu (⊥ b)", "relative_intensity": 1, "raman_active": false, "kinetic_energy": "O 69%, Ta 29%"}, {"frequency_cm-1": 320, "symmetry": "Bu (⊥ b)", "relative_intensity": 73, "raman_active": false, "kinetic_energy": "O 69%, Ta 30%"}, {"frequency_cm-1": 324, "symmetry": "Au (∥ b)", "relative_intensity": 5, "raman_active": false, "kinetic_energy": "O 95%"}, {"frequency_cm-1": 333, "symmetry": "Au (∥ b)", "relative_intensity": 73, "raman_active": false, "kinetic_energy": "O 84%", "motion": "stretches Ta–O"}, {"frequency_cm-1": 335, "symmetry": "Bu (⊥ b)", "relative_intensity": 36, "raman_active": false, "kinetic_energy": "O 81%, Ta 19%"}, {"frequency_cm-1": 340, "symmetry": "Au (∥ b)", "relative_intensity": 4, "raman_active": false, "kinetic_energy": "O 73%, Ta 27%"}, {"frequency_cm-1": 341, "symmetry": "Ag", "relative_intensity": null, "raman_active": true, "kinetic_energy": "O 82%, Ta 18%"}, {"frequency_cm-1": 346, "symmetry": "Bu (⊥ b)", "relative_intensity": 22, "raman_active": false, "kinetic_energy": "O 95%"}, {"frequency_cm-1": 352, "symmetry": "Bg", "relative_intensity": null, "raman_active": true, "kinetic_energy": "O 95%"}, {"frequency_cm-1": 356, "symmetry": "Ag", "relative_intensity": null, "raman_active": true, "kinetic_energy": "O 92%"}, {"frequency_cm-1": 368, "symmetry": "Bg", "relative_intensity": null, "raman_active": true, "kinetic_energy": "O 97%"}, {"frequency_cm-1": 371, "symmetry": "Ag", "relative_intensity": null, "raman_active": true, "kinetic_energy": "O 93%"}, {"frequency_cm-1": 385, "symmetry": "Au (∥ b)", "relative_intensity": 1, "raman_active": false, "kinetic_energy": "O 97%", "motion": "stretches Ta–O"}, {"frequency_cm-1": 386, "symmetry": "Bu (⊥ b)", "relative_intensity": 15, "raman_active": false, "kinetic_energy": "O 87%"}, {"frequency_cm-1": 394, "symmetry": "Ag", "relative_intensity": null, "raman_active": true, "kinetic_energy": "O 96%"}, {"frequency_cm-1": 397, "symmetry": "Bu (⊥ b)", "relative_intensity": 16, "raman_active": false, "kinetic_energy": "O 85%"}, {"frequency_cm-1": 415, "symmetry": "Ag", "relative_intensity": null, "raman_active": true, "kinetic_energy": "O 98%"}, {"frequency_cm-1": 419, "symmetry": "Bg", "relative_intensity": null, "raman_active": true, "kinetic_energy": "O 97%"}, {"frequency_cm-1": 434, "symmetry": "Bu (⊥ b)", "relative_intensity": 29, "raman_active": false, "kinetic_energy": "O 84%, Ta 16%"}, {"frequency_cm-1": 447, "symmetry": "Bg", "relative_intensity": null, "raman_active": true, "kinetic_energy": "O 99%", "motion": "stretches Ta–O"}, {"frequency_cm-1": 457, "symmetry": "Ag", "relative_intensity": null, "raman_active": true, "kinetic_energy": "O 98%"}, {"frequency_cm-1": 459, "symmetry": "Au (∥ b)", "relative_intensity": 59, "raman_active": false, "kinetic_energy": "O 97%", "motion": "stretches Ta–O"}, {"frequency_cm-1": 461, "symmetry": "Bu (⊥ b)", "relative_intensity": 10, "raman_active": false, "kinetic_energy": "O 92%"}, {"frequency_cm-1": 475, "symmetry": "Ag", "relative_intensity": null, "raman_active": true, "kinetic_energy": "O 99%"}, {"frequency_cm-1": 476, "symmetry": "Bu (⊥ b)", "relative_intensity": 50, "raman_active": false, "kinetic_energy": "O 94%"}, {"frequency_cm-1": 486, "symmetry": "Au (∥ b)", "relative_intensity": 5, "raman_active": false, "kinetic_energy": "O 96%", "motion": "stretches Ta–O"}, {"frequency_cm-1": 488, "symmetry": "Ag", "relative_intensity": null, "raman_active": true, "kinetic_energy": "O 98%"}, {"frequency_cm-1": 544, "symmetry": "Bg", "relative_intensity": null, "raman_active": true, "kinetic_energy": "O 99%", "motion": "stretches Ta–O"}, {"frequency_cm-1": 555, "symmetry": "Bu (⊥ b)", "relative_intensity": 49, "raman_active": false, "kinetic_energy": "O 93%"}, {"frequency_cm-1": 581, "symmetry": "Au (∥ b)", "relative_intensity": 72, "raman_active": false, "kinetic_energy": "O 99%", "motion": "stretches Ta–O"}, {"frequency_cm-1": 586, "symmetry": "Au (∥ b)", "relative_intensity": 30, "raman_active": false, "kinetic_energy": "O 99%", "motion": "stretches Ta–O"}, {"frequency_cm-1": 596, "symmetry": "Bg", "relative_intensity": null, "raman_active": true, "kinetic_energy": "O 99%", "motion": "stretches Ta–O"}, {"frequency_cm-1": 611, "symmetry": "Bg", "relative_intensity": null, "raman_active": true, "kinetic_energy": "O 99%", "motion": "stretches Ta–O"}, {"frequency_cm-1": 627, "symmetry": "Bu (⊥ b)", "relative_intensity": 100, "raman_active": false, "kinetic_energy": "O 96%", "motion": "stretches Ta–O"}, {"frequency_cm-1": 645, "symmetry": "Ag", "relative_intensity": null, "raman_active": true, "kinetic_energy": "O 99%", "motion": "stretches Ta–O"}, {"frequency_cm-1": 658, "symmetry": "Ag", "relative_intensity": null, "raman_active": true, "kinetic_energy": "O 97%", "motion": "stretches Ta–O"}, {"frequency_cm-1": 678, "symmetry": "Au (∥ b)", "relative_intensity": 0, "raman_active": false, "kinetic_energy": "O 96%", "motion": "stretches Ta–O"}, {"frequency_cm-1": 697, "symmetry": "Bg", "relative_intensity": null, "raman_active": true, "kinetic_energy": "O 97%", "motion": "stretches Ta–O"}, {"frequency_cm-1": 823, "symmetry": "Bu (⊥ b)", "relative_intensity": 94, "raman_active": false, "kinetic_energy": "O 98%", "motion": "stretches Ta–O"}, {"frequency_cm-1": 872, "symmetry": "Bg", "relative_intensity": null, "raman_active": true, "kinetic_energy": "O 100%", "motion": "stretches Ta–O"}, {"frequency_cm-1": 877, "symmetry": "Au (∥ b)", "relative_intensity": 0, "raman_active": false, "kinetic_energy": "O 100%", "motion": "stretches Ta–O"}, {"frequency_cm-1": 940, "symmetry": "Ag", "relative_intensity": null, "raman_active": true, "kinetic_energy": "O 97%", "motion": "stretches Ta–O"}, {"frequency_cm-1": 961, "symmetry": "Bg", "relative_intensity": null, "raman_active": true, "kinetic_energy": "O 99%", "motion": "stretches Ta–O"}]}}, "ground_state": {"method": "r²SCAN", "program": "our DFT code", "energy_above_hull_meV_per_atom": 0, "magnetic_order_without_4f_moments": "none"}, "notes_on_the_results": {"notes": ["The second strongest line, at 823 cm⁻¹, is 94% as strong as the strongest, so a small error could make them change places. No line or strength counts as a value, since the structure is unstable.", "The Born charges, as means over directions and each element's atoms, are 4.20 for Nd, 7.25 for Ta and −2.88 for O. A line's dipole needn't follow from the mean Born charges, since their principal values run from 3.42 to 5.11 for Nd, from 6.23 to 9.25 for Ta and from −7.00 to −1.07 for O.", "An imaginary frequency means that in r²SCAN the crystal would distort along that vibration. Moving the atoms along the vibration at 55i cm⁻¹ would lower the space group to P2_1.", "The remaining notes are on the crystal's structure and ground state.", "Learned potentials relaxed some other structures of this formula and put them higher, and DFT didn't calculate them, so one may still be lower."]}, "run_times": {"this_property": ["Our DFT code, r²SCAN DFPT Γ-point phonons, permittivity and Born charges with their ground state (26 atoms, 24 k-points, 96-point k-mesh for the field's response in a reduced basis): 14 min on 16 vCPUs (AMD EPYC)."]}}